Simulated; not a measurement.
{"formula": "Te2Se", "space_group": "P6_3mc", "property": "spontaneous polarisation and its reversal", "method": {"name": "r²SCAN+rVV10, with a search for a non-polar structure from which the Berry phase could be followed, at 0 K", "program": "The DFT code, with our own scripts for that search", "known_error": "The error of these figures isn't known, since our tests against measurement counted no such run."}, "notes": ["Of four far references that were found, DFT was given only the two that a learned potential, PET-OMat, chose after relaxing each itself. No value here is the potential's.", "References were sought only in the crystal's primitive cell. An antipolar order that needs a larger cell wasn't tried, and could lie far lower, even below the crystal.", "The search can miss a real ferroelectric, as in our tests it did NaNO₂, which reverses by turning its groups.", "The values leave out spin–orbit coupling.", "The remaining notes are on the crystal's structure and ground state.", "Without spin–orbit coupling, a narrow gap in r²SCAN+rVV10 of a compound of Sb, Te, Hg or Tl can be too wide as well as too narrow.", "With spin–orbit coupling a gap in r²SCAN+rVV10 is usually too narrow, so it needn't be nearer the real one than the gap without."], "caution": "Some of these results are doubtful; see the notes after them.", "values": {"spontaneous_polarisation_μC_per_cm2": null, "switching_barrier_upper_bound_meV_per_atom": null, "polar_well_depth_upper_bound_meV_per_atom": null, "ideal_switching_field_upper_bound_MV_per_cm": null}, "structure": {"cell": {"a": 4.07, "c": 12.738}, "sites": [["Te", "2a", 0, 0, 0], ["Te", "2b", "1/3", "2/3", 0.1472], ["Se", "2b", "1/3", "2/3", 0.7738]], "relaxed_in": "r²SCAN+rVV10", "starting_structure": "a calculated one from the Open Quantum Materials Database"}, "ground_state": {"method": "r²SCAN+rVV10", "program": "dft", "energy_above_hull_meV_per_atom": 56, "magnetic_order": "none"}, "notes_on_the_results": {"notes": ["This run failed a check, so its figures are only in these notes, as calculated, and aren't given as values. The non-polar structure that was found is so distant that, without a firm path to it, it says little of the polar well.", "No polarisation or barrier is given. The reference is a non-polar structure halfway to the reversed crystal, but it has no gap, or one under 0.15 eV, in r²SCAN+rVV10 (whose gaps are usually too narrow). Each atom is taken straight to a nearby place of its kind in the reversed copy, so routes on which a group turns far, and most on which layers slide, aren't tried.", "Relaxed with its symmetry held, the reference has space group Cmcm, and came out 93.5 meV per atom above the crystal.", "With its own axes and origin, it has a = 4.149 Å, b = 7.141 Å and c = 12.298 Å, with Te at 8f (0, 0.1368, 0.0851) and Se at 4c (0, 0.8932, 0.25).", "Another reference, in space group Cmce, lies 118 meV per atom above the crystal. It gives no polarisation, since it has no gap, or one under 0.15 eV, in r²SCAN+rVV10 (whose gaps are usually too narrow).", "The search found only far references, which take a large shear, or a shift of over 1.2 Å for some atom or 0.56 Å as a root mean square. A real crystal may well not switch by so long a route.", "The remaining notes are on the crystal's structure and ground state.", "The crystal's relaxation began in space group Cmc2_1 with 6 atoms in the primitive cell, and ended within 0.03 Å of the higher symmetry of space group P6_3mc.", "The crystal lies 56 meV per atom above another structure of this formula, one from our own calculations in space group C2, whose strongest bonds, judged by their lengths, form chains."]}, "run_times": {"this_property": ["The learned potential PET-OMat, screening of polarisation-switching paths (6 atoms, 4 paths): 13 s on 4 vCPUs (AMD EPYC).", "r²SCAN+rVV10 relaxation (6 atoms, 96 k-points, 9 steps): 21 s on 4 vCPUs (AMD EPYC).", "r²SCAN+rVV10 relaxation, 5 runs (6 atoms): from 19 s (96 k-points, 17 steps) to 27 s (480 k-points, 9 steps) on 16 vCPUs (AMD EPYC), summing to 1.9 min.", "Together these used 32 vCPU-minutes."]}}